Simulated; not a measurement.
{"formula": "UHSe2", "space_group": "R3m", "property": "magnetic ground state among collinear orders", "method": {"name": "r²SCAN+rVV10", "program": "dft", "known_error": "On compounds of Ce, Yb and the actinides in our tests, it told rightly whether a magnet has a net moment or is an antiferromagnet in 29 of 41, and gave moments to 30 of 43 that have no magnetic order. Its competing phases and elements may have used any of our builds. Put on one zero, their energies agreed within 0.13 meV per atom in nine of ten, but about one magnetic run in fifty ended in another state."}, "notes": ["The moments are spins alone, and a site's is that within a sphere whose radius is about 0.4 of its atom's shortest bond.", "A label such as Se1 counts that element's sites, in the structure's order.", "The values with spin–orbit coupling rest on a further run, with no atom moved and the spins started along c. All the others leave it out. A small change in an actinide's spin doesn't show that the coupling matters little.", "A partly filled 5f shell has several states in r²SCAN, and a calculation can end in one that is up to 0.1 eV per atom above the lowest, with another gap and another ranking of the magnetic orders.", "The moments on uranium are the spins alone, without the orbital moment, which opposes the spin and is usually as large or larger. The real moments on uranium, and their order, may be quite different, or they may vanish.", "r²SCAN puts the filled 5f levels of uranium too high and the empty ones too low, so the real gap may be much wider than r²SCAN's.", "With spin–orbit coupling a gap in r²SCAN+rVV10 is usually too narrow, so it needn't be nearer the real one than the gap without."], "caution": "Some of these results are doubtful; see the notes after them.", "values": {"magnetic_order": "antiferromagnetic", "kind_of_order_is_decided_in_this_method": false, "net_moment_μB_per_formula_unit": 0.0, "site_moments_μB": {"U": [0.99, -0.99], "Se1": [0.1, -0.1], "Se2": [0.1, -0.1]}, "with_spin_orbit": {"sizes_of_spin_moments_μB": {"U": 0.89}}, "without_it_on_the_same_k_points": {"sizes_of_spin_moments_μB": {"U": 0.99}}, "list_of_orders": [{"order": "the ground state's order (spins opposed in none of the U–U pairs at 3.81 Å and all at 6.96 Å)", "energy_meV_per_magnetic_atom": -0.7}, {"order": "spins opposed in none of the U–U pairs at 3.81 Å and half at 6.96 Å", "energy_meV_per_magnetic_atom": -0.4}, {"order": "parallel spins", "energy_meV_per_magnetic_atom": 0}, {"order": "spins opposed in 1/3 of the U–U pairs at 3.81 Å and 5/6 at 6.96 Å", "energy_meV_per_magnetic_atom": 12.3}]}, "structure": {"cell": {"a": 3.808, "c": 19.804}, "sites": [["U", "3a", 0, 0, 0], ["H", "3a", 0, 0, 0.3334], ["Se", "3a", 0, 0, 0.5773], ["Se", "3a", 0, 0, 0.7559]], "relaxed_in": "r²SCAN+rVV10", "starting_structure": "a calculated one from the Alexandria database"}, "ground_state": {"method": "r²SCAN+rVV10", "program": "dft", "energy_above_hull_meV_per_atom": 89}, "notes_on_the_results": {"notes": ["By their coarse meshes of k-points, the list's energies can be several meV off.", "The magnetic order is undecided, since the lowest states are too close to rank with confidence. One of them has a net moment of 1.0 μB per formula unit, and the values are for another. Spins are parallel out to 6.60 Å, and opposed in all of the U–U pairs at 6.96 Å and in none at 7.62 Å. The spins form alternating (001) layers, 6.6 Å apart.", "This is the lowest state found from nine collinear starts. The list's distances and energies, per U, are from rougher runs with fewer k-points, on the structure relaxed from parallel spins. With the two compared states relaxed and with the full k-points, this state lies 0.7 meV per U below parallel spins. The list leaves out further states, from +23 up."]}}